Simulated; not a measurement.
{"formula": "Ba2PmSbO6", "space_group": "Fm-3m", "property": "effective masses", "method": {"name": "r²SCAN without spin–orbit coupling or phonons, as the bare bands' conductivity masses, averaged over each edge's carriers at 300 K", "program": "Our DFT code and BoltzTraP2 26.3.1", "known_error": "We have no test with 4f electrons in the core, and in our tests against HSE06 with spin–orbit coupling, r²SCAN's mean masses were 8% off for the electrons of 12 semiconductors and 13% off for the holes of nine, which were mostly too light."}, "notes": ["The distance to the next band is the least at one k-point, among the states within 0.1 eV of the edge.", "Real 4f levels, which are left out, can lie within the gap, and then take the place of a band edge.", "The remaining notes are on the crystal's structure and ground state.", "Pm is calculated as trivalent, with its 4f electrons held in the core, so their moment and levels are left out. Its PAW file is pslibrary's, regenerated with an added f projector that was set by agreement with VASP.", "The gap in r²SCAN is usually too narrow, but the 4f levels that are left out, above all Pr's and Tb's, can really lie inside a wide gap, and make the real one narrower still.", "The ground state's values with spin–orbit coupling are our DFT code's without it, plus the changes that VASP finds in r²SCAN, since our DFT code can't add it with our PAW files that hold 4f electrons in the core."], "values": {"electron_mass_mₑ": 0.41, "electron_density_of_states_mass_mₑ": 0.4, "effective_density_of_conduction_states_at_300_K_per_cm3": 6.3e+18, "conduction_bottom_at": "Γ", "distance_to_the_next_conduction_band_eV": 0.25, "hole_mass_mₑ": 2.4, "hole_density_of_states_mass_mₑ": 7.8, "effective_density_of_valence_states_at_300_K_per_cm3": 5.5e+20, "valence_top_at": "Γ", "distance_to_the_next_valence_band_eV": 0.0}, "structure": {"cell": {"a": 8.567}, "sites": [["Ba", "8c", 0.25, 0.25, 0.25], ["Pm", "4a", 0, 0, 0], ["Sb", "4b", 0.5, 0.5, 0.5], ["O", "24e", 0.2678, 0, 0]], "relaxed_in": "r²SCAN", "starting_structure": "a calculated one from the Alexandria database"}, "ground_state": {"method": "r²SCAN", "program": "our DFT code", "energy_above_hull_meV_per_atom": 0, "magnetic_order_without_4f_moments": "none"}, "notes_on_the_results": {"notes": ["Three bands meet at the valence top, to within 5 meV."]}, "run_times": {"this_property": ["Our DFT code, r²SCAN single point with band energies, 3 runs (10 atoms, 4×4×4 k-mesh): from 5 s (bands at 10 k-points) to 15 s (bands at 108 k-points) on 4 vCPUs (Intel Xeon), summing to 28 s.", "Our DFT code, r²SCAN single point with band energies, 3 runs (10 atoms, 4×4×4 k-mesh): from 5 s (bands at 158 k-points) to 9 s (bands at 320 k-points) on 16 vCPUs (Intel Xeon), summing to 21 s.", "BoltzTraP2, band interpolation and Boltzmann transport (10 atoms, 6 bands, 272 irreducible k-points): 12 s on 4 vCPUs (AMD EPYC).", "Together these used 8.3 vCPU-minutes."]}}